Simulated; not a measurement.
{"formula": "CaFe2In3", "space_group": "Cmcm", "property": "electric field gradients and quadrupole couplings", "method": {"name": "r²SCAN", "program": "dft", "known_error": "In our tests on 74 crystals, none a known magnet or with a U, 83 quadrupole couplings lay typically 10% from the measured ones, but small ones can be far off, and in four salts with nearly degenerate d orbitals Fe's Mössbauer splittings were mostly 1.6 to 3 times too large."}, "notes": ["The gradients are for atoms at rest. Vzz is the tensor's principal value of largest size. A coupling is the size of eQVzz/h, for the isotope's tabulated quadrupole moment Q (Stone, IAEA, INDC(NDS)-0833, 2021). A site's number counts its element's sites in the structure's order.", "Spin–orbit coupling is left out, which can move the gradients at and beside In. In our tests it moved some heavy elements' by next to nothing, and Bi's in Bi₂Se₃ by over half.", "The gradients are those of the magnetic state, whose order, uneven filling of the orbitals or slight distortion can give a site a gradient or an asymmetry that the structure's symmetry forbids. Where it makes a site's atoms differ, the largest is given. An NQR line leaves out the hyperfine field of that order, which would split it.", "The remaining notes are on the crystal's structure and ground state.", "r²SCAN puts the magnetic metals Cr, Fe and Co too low in energy beside many of their compounds, so one that has been made can seem unstable, most of all where that element is among its competing phases.", "r²SCAN can give a metal moments that are too large, or that the real one lacks, and can choose the wrong order."], "caution": "Some of these results are doubtful; see the notes after them.", "values": {"sites": {"Ca": {"Vzz_1e21_V_per_m2": -3.12, "asymmetry": 0.28, "isotope": "43Ca", "quadrupole_coupling_size_MHz": 3.08, "highest_NQR_line_MHz": 0.654}, "Fe": {"Vzz_1e21_V_per_m2": -5.51, "asymmetry": 0.05}, "In1": {"Vzz_1e21_V_per_m2": -13.7, "asymmetry": 0.89, "Vzz_axis": "along a", "isotope": "115In", "quadrupole_coupling_size_MHz": 256, "highest_NQR_line_MHz": 39.8}, "In2": {"Vzz_1e21_V_per_m2": -15.4, "asymmetry": 0.47, "Vzz_axis": "along b", "isotope": "115In", "quadrupole_coupling_size_MHz": 287, "highest_NQR_line_MHz": 46.9}}}, "structure": {"cell": {"a": 10.445, "b": 9.142, "c": 5.466}, "sites": [["Ca", "4c", 0, 0.1389, 0.25], ["Fe", "8e", 0.2727, 0, 0], ["In", "4c", 0, 0.5344, 0.25], ["In", "8g", 0.1909, 0.7679, 0.25]], "relaxed_in": "r²SCAN", "starting_structure": "a guess, made by putting other elements into a known structure and scaling its cell"}, "ground_state": {"method": "r²SCAN", "program": "dft", "energy_above_hull_meV_per_atom": 264, "magnetic_order": "antiferromagnetic"}, "notes_on_the_results": {"notes": ["By Löwdin's projections, In1's p orbital along the axis of Vzz holds 0.93 electrons, and the two across it 0.75 each on average; In2's p orbital along the axis of Vzz holds 1.00 electrons, and the two across it 0.77 each on average. These counts move charge from anions to cations, so they compare only between sites with like neighbours, and to about 0.03 electron. In our tests such counts followed large changes of a gradient, but not always those of about 10%.", "At Ca and Fe, a coarser mesh of k-points may change the gradient by up to a quarter, or by 0.04 × 10²¹ V/m² where it is small.", "Where the asymmetry is near 1, Vzz's sign and axis say little."]}, "run_times": {"this_property": ["r²SCAN single point with electric field gradients, 2 runs (24 atoms, spin-polarised): 50 s (168 k-points) and 99 s (360 k-points) on 16 vCPUs (AMD EPYC).", "r²SCAN single point (24 atoms, 168 k-points, spin-polarised): 81 s on 16 vCPUs (AMD EPYC).", "Together these used 61 vCPU-minutes."]}}